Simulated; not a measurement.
{"formula": "CsBe2PuF8", "space_group": "R32", "property": "magnetic ground state among collinear orders", "method": {"name": "r²SCAN", "program": "dft", "known_error": "On compounds of Ce, Yb and the actinides in our tests, it told rightly whether a magnet has a net moment or is an antiferromagnet in 29 of 41, and gave moments to 30 of 43 that have no magnetic order."}, "notes": ["The moments are spins alone, and a site's is that within a sphere whose radius is about 0.4 of its atom's shortest bond.", "The values with spin–orbit coupling rest on a further run, with no atom moved and the spins started along c. All the others leave it out. A small change in an actinide's spin doesn't show that the coupling matters little.", "A partly filled 5f shell has several states in r²SCAN, and a calculation can end in one that is up to 0.1 eV per atom above the lowest, with another gap and another ranking of the magnetic orders.", "The moments on plutonium are the spins alone, without the orbital moment, which opposes the spin and is usually as large or larger. The real moments on plutonium, and their order, may be quite different, or they may vanish. With five 5f electrons plutonium's real moment is about 1 μB at most, and with six it is zero, so a larger spin here doesn't mean a larger real moment.", "r²SCAN puts the filled 5f levels of plutonium too high and the empty ones too low, so the real gap may be much wider than r²SCAN's, as it was by 1.5 to 2 eV in our tests of three dioxides.", "With spin–orbit coupling a gap in r²SCAN is usually too narrow, so it needn't be nearer the real one than the gap without."], "caution": "Some of these results are doubtful; see the notes after them.", "structure": {"cell": {"a": 5.064, "c": 26.97}, "sites": [["Cs", "3a", 0, 0, 0], ["Be", "6c", 0, 0, 0.2438], ["Pu", "3b", 0, 0, 0.5], ["F", "6c", 0, 0, 0.2986], ["F", "18f", 0.0119, 0.2923, 0.2209]], "relaxed_in": "r²SCAN", "starting_structure": "a calculated one from the Alexandria database"}, "values": {"magnetic_order": "ferromagnetic", "kind_of_order_is_decided_in_this_method": false, "net_moment_μB_per_formula_unit": 5.0, "magnetisation_T": 0.29, "site_moments_μB": {"Pu": 4.4}, "with_spin_orbit": {"sizes_of_spin_moments_μB": {"Pu": 4.26}, "net_spin_moment_μB_per_formula_unit": 4.88}, "without_it_on_the_same_k_points": {"sizes_of_spin_moments_μB": {"Pu": 4.4}, "net_spin_moment_μB_per_formula_unit": 5.0}, "list_of_orders": [{"order": "spins opposed in none of the Pu–Pu pairs at 5.06 Å and all at 9.45 Å", "energy_meV_per_magnetic_atom": -0.1}, {"order": "parallel spins", "energy_meV_per_magnetic_atom": 0}, {"order": "spins opposed in 2/3 of the Pu–Pu pairs at 5.06 Å and 2/3 at 9.45 Å", "energy_meV_per_magnetic_atom": 1.0}, {"order": "spins opposed in 2/3 of the Pu–Pu pairs at 5.06 Å and 1/3 at 9.45 Å", "energy_meV_per_magnetic_atom": 1.2}]}, "ground_state": {"method": "r²SCAN", "program": "dft", "energy_above_hull_meV_per_atom": 75}, "notes_on_the_results": {"notes": ["By their coarse meshes of k-points, the list's energies can be several meV off.", "The magnetic order is undecided, since the lowest states are too close to rank with confidence. One of them has opposed spins and no net moment, and the values are for another.", "This is the lowest state found from four collinear starts. The list's distances and energies, per Pu, are from rougher runs with fewer k-points, on the structure relaxed from parallel spins. With the full k-points, and relaxed only where that promised a gain, the best other state lies within 0.1 meV per Pu of it."]}}